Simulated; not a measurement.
{"formula": "SrMgN", "space_group": "Cmcm", "property": "band gap", "method": {"name": "HSE06, without phonons or spin–orbit coupling", "program": "dft", "known_error": "In our tests HSE06 closed several narrow gaps, of up to 0.3 eV, and an optical one of 0.75 eV. A zero can also be false where the real crystal has a lower symmetry."}, "notes": ["The calculation keeps the crystal's symmetry, so it could miss a gap that needs orbitals or charges to order, or atoms to pair."], "structure": {"cell": {"a": 3.532, "b": 18.542, "c": 4.091}, "sites": [["Sr", "4c", 0, 0.1011, 0.25], ["Mg", "4c", 0, 0.2682, 0.25], ["N", "4c", 0, 0.6982, 0.25]], "relaxed_in": "r²SCAN+rVV10", "starting_structure": "a calculated one from the Alexandria database"}, "values": {"band_gap_eV": 0.0}, "ground_state": {"method": "r²SCAN+rVV10", "program": "dft", "energy_above_hull_meV_per_atom": 22, "band_gap_eV": 0.0, "magnetic_order": "none"}, "run_times": {"this_property": ["HSE06 single point with band energies (6 atoms, 189 k-points, bands at 8 k-points): 70 s on 16 vCPUs (AMD EPYC)."]}}